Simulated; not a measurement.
{"formula": "BaMn2Fe4O11", "space_group": "Cc", "property": "magnetic ground state among collinear orders", "method": {"name": "r²SCAN+U (U = 1.7 eV on Mn and 2.5 eV on Fe)", "program": "dft", "known_error": "On oxides and halides with a U in our tests, it told rightly whether a magnet has a net moment or is an antiferromagnet in 158 of 184, missed measured ordered moments by 0.3 μB on average, and gave an order to 10 of 11 that really have none. Its competing phases and elements may have used any of our builds. Put on one zero, their energies agreed within 0.13 meV per atom in nine of ten, but about one magnetic run in fifty ended in another state."}, "notes": ["The moments are spins alone, and a site's is that within a sphere whose radius is about 0.4 of its atom's shortest bond.", "A label such as Mn1 counts that element's sites, in the structure's order.", "In our tests on oxides, the gap in r²SCAN with a U missed measured ones by 0.5 eV on average, and was about as often too wide as too narrow."], "caution": "Some of these results are doubtful; see the notes after them.", "structure": {"cell": {"a": 5.809, "b": 10.02, "c": 13.482, "beta": 89.91}, "sites": [["Ba", "4a", -0.0014, 0.1654, 0.0003], ["Mn", "4a", 0.0003, 0.001, 0.7475], ["Mn", "4a", 0.248, 0.2488, 0.7475], ["Fe", "4a", 0.007, 0.4969, 0.8928], ["Fe", "4a", 0.2522, 0.2511, 0.2463], ["Fe", "4a", 0.4927, 0.0026, 0.6021], ["Fe", "4a", 0.4984, 0.333, 0.978], ["O", "4a", -0.0003, 0.3492, 0.4967], ["O", "4a", 0.011, 0.3241, 0.8255], ["O", "4a", 0.014, 0.1619, 0.6726], ["O", "4a", 0.2264, 0.4228, 1.0013], ["O", "4a", 0.2319, 0.0822, 0.17], ["O", "4a", 0.2343, 0.0881, 0.8237], ["O", "4a", 0.265, 0.4115, 0.6726], ["O", "4a", 0.2688, 0.4182, 0.326], ["O", "4a", 0.2731, 0.0772, 0.4927], ["O", "4a", 0.4888, 0.1747, 0.6706], ["O", "4a", 0.4883, 0.3365, 0.826]], "relaxed_in": "r²SCAN+U (U = 1.7 eV on Mn and 2.5 eV on Fe)", "starting_structure": "a calculated one from the Materials Project"}, "values": {"magnetic_order": "ferrimagnetic", "kind_of_order_is_decided_in_this_method": true, "net_moment_μB_per_formula_unit": 6.0, "magnetisation_T": 0.36, "site_moments_μB": {"Mn1": 2.59, "Mn2": 2.59, "Fe1": -3.9, "Fe2": 3.95, "Fe3": -3.91, "Fe4": 3.68, "O3": 0.09, "O6": -0.08, "O7": -0.09, "O11": 0.12}, "list_of_orders": [{"order": "the ground state's order (spins opposed in none of the Mn1–Mn2 pairs at 2.88 Å, none of the Fe2–Mn1 pairs at 2.88 Å, all of the Fe3–Mn2 pairs at 3.48 Å, all of the Fe1–Fe4 pairs at 3.58 Å, all of the Fe3–Fe4 pairs at 3.74 Å and all at 3.78 Å)", "energy_meV_per_magnetic_atom": -144}, {"order": "spins opposed in none of the Mn1–Mn2 pairs at 2.88 Å, all of the Fe2–Mn1 pairs at 2.88 Å, none of the Fe3–Mn2 pairs at 3.48 Å, all of the Fe1–Fe4 pairs at 3.58 Å, all of the Fe3–Fe4 pairs at 3.74 Å and all at 3.78 Å", "energy_meV_per_magnetic_atom": -133}, {"order": "spins opposed in all of the Mn1–Mn2 pairs at 2.88 Å, all of the Fe2–Mn1 pairs at 2.88 Å, all of the Fe3–Mn2 pairs at 3.48 Å, all of the Fe1–Fe4 pairs at 3.58 Å, all of the Fe3–Fe4 pairs at 3.74 Å and all at 3.78 Å", "energy_meV_per_magnetic_atom": -132}, {"order": "Fe opposed to Mn (spins opposed in none of the Mn1–Mn2 pairs at 2.88 Å, all of the Fe2–Mn1 pairs at 2.88 Å, all of the Fe3–Mn2 pairs at 3.48 Å, none of the Fe1–Fe4 pairs at 3.58 Å, none of the Fe3–Fe4 pairs at 3.74 Å and none at 3.78 Å)", "energy_meV_per_magnetic_atom": -35}, {"order": "parallel spins", "energy_meV_per_magnetic_atom": 0}]}, "ground_state": {"method": "r²SCAN+U", "program": "dft", "energy_above_hull_meV_per_atom": 0}, "notes_on_the_results": {"notes": ["By their coarse meshes of k-points, the list's energies can be several meV off.", "Spins are parallel out to 2.93 Å, and opposed in all of the Fe3–Mn2 pairs at 3.46 Å and in all of the Fe1–Mn2 pairs at 3.46 Å. The pairs that O bridges at over 140° are Fe–O–Fe at 3.71 Å (141°) and 3.76 Å (145 to 149°), all opposed.", "This is the lowest state found from 69 collinear starts. The list's distances and energies, per Mn or Fe atom, are from rougher runs with fewer k-points, on the structure relaxed from parallel spins. With the two compared states relaxed and with the full k-points, this state lies 150 meV per Mn or Fe atom below parallel spins. The list leaves out further states, from −132 up."]}}